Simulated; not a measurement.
{"material": "R3m NiS(11-20) on Fm-3m TaC(100)", "family": "joints between two conductors", "design": {"substrate": "TaC", "film": "NiS", "fit": 1}, "method": "One abrupt interface between two stoichiometric slabs in vacuum, at 0 K, with the film strained to the substrate. Each crystal was relaxed beforehand in r²SCAN+rVV10 in VASP. The learned potential PET-MAD ranked its faces and endings, and with D3 chose the arrangement, and but for a ferromagnet set the film's thinning and inner displacements and each slab's far face, which DFT holds as they are. r²SCAN+rVV10 in our DFT code (PAW, 480 eV, dipole correction) relaxed up to 6 Å on each side of the interface, and the same atoms of each slab alone, for up to three pairs of endings. The values are those of the pair with the highest work of separation less what its two cuts cost in the potential.", "check_against_measurements": {"summary": "The works were compared with published values for 30 pairs. The 6 pairs of solid elements, whose values rest on estimated surface energies, were 0.27 J/m² off (root mean square), but the 24 of a metal on a carbide, nitride or boride, mostly measured as liquid drops and then raised by 28% (the median by which the solid metals' calculated surface energies exceed their liquids' measured surface tensions), were 1.3 J/m² too high on average, and their differences hardly beat predicting none (1.15 against 1.26 J/m²). The work functions of 41 faces, nearly all of elements, were 0.31 eV off, and 0.11 eV too low on average. Works between other compounds, and the distance, are unchecked. About a fifth of the library was added after this comparison: most of its magnets, ordered alloys and semimetals, every crystal of over 24 atoms, and those with Pr, Nd or a noble gas.", "properties": {"work of separation": {"bar": "missed, with an error in a change of 1.18 J/m², against a bar of 0.45 and 1.44 for predicting no change", "least_change_taken_as_resolved": "1.45 J/m²"}, "contact potential": {"bar": "missed, with an error in a change of 0.41 eV, against a bar of 0.30 and 0.82 for predicting no change", "least_change_taken_as_resolved": "0.45 eV"}}}, "warnings": ["Nothing tests whether the two crystals would react, or whether this interface could be grown. Other faces, endings or oxygen contents can give very different values."], "caution": "Some of these results are doubtful; see the notes after them.", "substrate": {"formula": "TaC", "space_group": "Fm-3m", "lattice_lengths_A": [4.455, 4.455, 4.455], "face": "(100)", "cells_in_the_ending": 1, "outer_planes_before_relaxing": "TaC, TaC at 2.2 Å", "bare_work_function_eV": 3.62}, "film": {"formula": "NiS", "space_group": "R3m", "lattice_lengths_A": [9.471, 9.471, 3.118], "face": "(11-20)", "cells_in_the_ending": 1, "outer_planes_before_relaxing": "Ni, S at 0.3 Å, S at 1.9 Å, Ni at 2.2 Å", "bare_work_function_eV": 5.7}, "fit": "3 cells of NiS(11-20) on 5 of TaC(100), with [0001] along [011], in 49.6 Å² and 114 atoms; the film is strained by +1.1% and −4.0% in the plane and +1.2% along its normal", "values": {"work_of_separation_J_per_m2": 2.08, "shortest_distance_across_A": 1.9, "contact_potential_eV": 2.08}, "standard_errors": {}, "definitions": {"work_of_separation_J_per_m2": "The energy to part the interface into two relaxed slabs, with the film still strained.", "shortest_distance_across_A": "The shortest distance between an atom of the substrate and one of the film.", "contact_potential_eV": "The film's work function less the substrate's, on the bare faces that join."}, "search": ["the learned potential PET-MAD, with D3's dispersion, relaxed 30 placings of 3 pairs of endings, and has a work of separation of 2.20 J/m² for this one", "TaC ends, before relaxing and in one cell of its face, in TaC, TaC at 2.2 Å", "NiS ends, before relaxing and in one cell of its face, in Ni, S at 0.3 Å, S at 1.9 Å, Ni at 2.2 Å"], "other_endings": ["in the same DFT with NiS ending in S, Ni at 0.3 Å, NiS at 1.6 Å, Ni at 2.8 Å, which ranks 0.73 J/m² behind: contact potential +1.81 eV and work of separation 1.41 J/m²", "in the same DFT with NiS ending in NiS, Ni at 1.2 Å, S at 1.6 Å, which ranks 0.77 J/m² behind: contact potential +1.72 eV and work of separation 1.44 J/m²"], "bonding": "shortest distance across 1.90 Å (Ni–C, the film's atom first); contacts within 1.17 times their covalent radii and 0.7 Å of both atoms' shortest: Ni–C 6.0 per nm² at 1.90–2.00 Å, S–Ta 6.0 per nm² at 2.45–2.60 Å", "structure": {"cell_A": [[3.15, 0.0, 0.0], [0.0, 15.752, 0.0], [0.0, 0.0, 40.32]], "symbols": "Ta C Ta C Ta C Ta C Ta C Ta C Ta C Ta C Ta C Ta C Ta C Ta C Ta C Ta C Ta C Ta C Ta C Ta C Ta C Ta C Ta C Ta C Ta C Ta C Ta C Ta C Ta C Ta C Ta C Ta C Ni S Ni S S Ni Ni S Ni S S Ni Ni S Ni S S Ni Ni S Ni S S Ni Ni S Ni S S Ni Ni S Ni S S Ni Ni S Ni S S Ni Ni S Ni S S Ni Ni S Ni S S Ni", "substrate_atoms": 60, "positions_from_the_learned_potential_A": [[1.58, 1.58, 7.0], [0.0, 3.15, 6.78], [0.0, 15.75, 9.14], [1.58, 1.58, 9.06], [1.58, 1.58, 11.31], [3.15, -0.0, 11.31], [0.0, 15.74, 13.54], [1.58, 1.56, 13.54], [1.58, 1.52, 15.77], [0.0, 15.74, 15.85], [0.01, 0.01, 18.15], [1.58, 1.63, 17.95], [1.58, 4.73, 7.0], [0.0, 6.3, 6.78], [0.0, 3.15, 9.14], [1.58, 4.73, 9.06], [1.58, 4.73, 11.31], [3.15, 3.15, 11.31], [0.0, 3.13, 13.54], [1.58, 4.72, 13.5], [1.58, 4.78, 15.68], [0.0, 3.15, 15.74], [0.0, 3.24, 17.82], [1.58, 4.75, 17.98], [1.58, 7.88, 7.0], [0.0, 9.45, 6.78], [0.0, 6.3, 9.14], [1.58, 7.88, 9.06], [1.58, 7.88, 11.31], [3.15, 6.3, 11.31], [0.0, 6.29, 13.51], [1.58, 7.88, 13.53], [1.58, 7.82, 15.74], [0.0, 6.31, 15.75], [0.0, 6.27, 18.0], [1.58, 7.91, 17.94], [1.58, 11.03, 7.0], [0.0, 12.6, 6.78], [0.0, 9.45, 9.14], [1.58, 11.03, 9.06], [1.58, 11.03, 11.31], [3.15, 9.45, 11.31], [0.0, 9.46, 13.53], [1.58, 11.03, 13.5], [1.58, 11.09, 15.68], [0.0, 9.45, 15.74], [0.0, 9.49, 17.81], [1.58, 10.98, 17.95], [1.58, 14.18, 7.0], [0.0, 0.0, 6.78], [0.0, 12.6, 9.14], [1.58, 14.18, 9.06], [1.58, 14.18, 11.31], [3.15, 12.6, 11.31], [0.0, 12.61, 13.55], [1.58, 14.18, 13.58], [1.58, 14.18, 15.84], [0.0, 12.62, 15.81], [0.0, 12.53, 18.05], [1.58, 14.2, 18.15], [0.64, 2.64, 32.78], [0.14, 6.46, 33.54], [1.79, 5.64, 32.11], [2.2, 3.63, 31.73], [1.66, 6.37, 30.06], [2.15, 2.73, 29.72], [0.08, 5.9, 28.47], [0.52, 3.78, 28.47], [2.17, 2.73, 27.21], [1.58, 6.4, 26.86], [2.65, 3.84, 25.32], [1.16, 5.33, 24.83], [1.79, 3.29, 23.42], [2.77, 6.33, 23.65], [3.11, 4.88, 21.99], [1.53, 3.57, 21.33], [0.0, 6.36, 20.41], [1.58, 2.01, 19.81], [2.74, 13.14, 32.78], [2.24, 1.21, 33.54], [0.74, 0.39, 32.11], [1.15, 14.13, 31.73], [0.61, 1.12, 30.06], [1.1, 13.23, 29.72], [2.18, 0.65, 28.47], [2.62, 14.28, 28.47], [1.12, 13.23, 27.21], [0.53, 1.15, 26.86], [1.6, 14.25, 25.3], [0.13, 0.12, 24.96], [0.09, 13.7, 23.74], [1.7, 1.19, 23.69], [0.1, 0.04, 22.55], [1.66, 14.23, 22.17], [0.01, 0.73, 20.52], [1.58, 13.53, 20.03], [1.69, 7.89, 32.78], [1.19, 11.72, 33.54], [2.84, 10.9, 32.11], [0.1, 8.88, 31.73], [2.71, 11.62, 30.06], [0.05, 7.98, 29.72], [1.13, 11.15, 28.47], [1.57, 9.03, 28.47], [0.07, 7.98, 27.21], [2.63, 11.65, 26.86], [0.37, 9.04, 25.3], [1.98, 10.48, 24.85], [2.92, 8.45, 23.28], [0.36, 11.55, 23.76], [3.12, 10.49, 21.89], [1.53, 8.97, 21.67], [3.15, 12.05, 20.42], [1.57, 7.75, 19.84]], "relaxed_positions_A": [[1.58, 1.58, 7.0], [0.0, 3.15, 6.78], [0.0, 15.75, 9.14], [1.58, 1.58, 9.06], [1.58, 1.58, 11.31], [3.15, 0.0, 11.31], [0.0, 15.75, 13.59], [1.58, 1.57, 13.53], [1.57, 1.55, 15.77], [-0.0, 15.75, 15.84], [0.0, 0.03, 18.03], [1.58, 1.63, 17.98], [1.58, 4.73, 7.0], [0.0, 6.3, 6.78], [0.0, 3.15, 9.14], [1.58, 4.73, 9.06], [1.58, 4.73, 11.31], [3.15, 3.15, 11.31], [-0.0, 3.14, 13.57], [1.58, 4.72, 13.49], [1.58, 4.78, 15.69], [0.0, 3.16, 15.76], [-0.0, 3.23, 17.85], [1.58, 4.77, 17.97], [1.58, 7.88, 7.0], [0.0, 9.45, 6.78], [0.0, 6.3, 9.14], [1.58, 7.88, 9.06], [1.58, 7.88, 11.31], [3.15, 6.3, 11.31], [0.0, 6.3, 13.53], [1.58, 7.88, 13.52], [1.58, 7.84, 15.76], [0.0, 6.31, 15.76], [0.0, 6.29, 18.0], [1.58, 7.91, 17.93], [1.58, 11.03, 7.0], [0.0, 12.6, 6.78], [0.0, 9.45, 9.14], [1.58, 11.03, 9.06], [1.58, 11.03, 11.31], [3.15, 9.45, 11.31], [0.0, 9.47, 13.56], [1.58, 11.03, 13.5], [1.58, 11.07, 15.71], [0.0, 9.46, 15.78], [0.0, 9.49, 17.87], [1.57, 11.0, 17.94], [1.58, 14.18, 7.0], [0.0, 0.0, 6.78], [0.0, 12.6, 9.14], [1.58, 14.18, 9.06], [1.58, 14.18, 11.31], [3.15, 12.6, 11.31], [-0.0, 12.6, 13.57], [1.58, 14.18, 13.56], [1.58, 14.18, 15.83], [0.0, 12.62, 15.81], [-0.0, 12.54, 18.05], [1.58, 14.2, 18.14], [0.52, 2.81, 32.78], [0.02, 6.63, 33.54], [1.67, 5.81, 32.11], [2.08, 3.79, 31.73], [1.54, 6.53, 30.06], [2.03, 2.89, 29.72], [-0.04, 6.07, 28.47], [0.4, 3.95, 28.47], [2.05, 2.89, 27.21], [1.46, 6.56, 26.86], [2.43, 4.05, 25.38], [0.93, 5.49, 24.84], [1.79, 3.46, 23.43], [2.51, 6.52, 23.67], [3.08, 5.09, 22.07], [1.5, 3.76, 21.36], [0.02, 6.5, 20.43], [1.55, 2.22, 19.88], [2.62, 13.31, 32.78], [2.12, 1.38, 33.54], [0.62, 0.56, 32.11], [1.03, 14.3, 31.73], [0.49, 1.28, 30.06], [0.98, 13.39, 29.72], [2.06, 0.82, 28.47], [2.5, 14.45, 28.47], [1.0, 13.39, 27.21], [0.41, 1.31, 26.86], [1.52, 14.44, 25.32], [0.07, 0.3, 24.97], [0.05, 13.89, 23.75], [1.67, 1.36, 23.67], [0.06, 0.2, 22.53], [1.64, 14.38, 22.15], [-0.01, 0.88, 20.49], [1.57, 13.6, 20.05], [1.57, 8.06, 32.78], [1.07, 11.88, 33.54], [2.72, 11.06, 32.11], [-0.02, 9.04, 31.73], [2.59, 11.78, 30.06], [-0.07, 8.14, 29.72], [1.01, 11.32, 28.47], [1.45, 9.2, 28.47], [-0.05, 8.14, 27.21], [2.51, 11.81, 26.86], [0.34, 9.2, 25.29], [1.98, 10.69, 24.9], [2.43, 8.67, 23.46], [0.37, 11.76, 23.81], [3.12, 10.59, 22.01], [1.59, 9.21, 21.54], [3.14, 12.16, 20.47], [1.6, 7.89, 19.83]], "largest_force_eV_per_A": 0.058}, "notes_on_the_results": {"known_limit": "Where a line on other endings gives only their values, their warnings weren't printed. Such an ending may have a field, charge in its bands, next to no gap or rearranged atoms, as about half of those in a test of junctions did. ", "warnings": ["The interface has rearranged, moving an atom of Ni in NiS by 1.5 Å. The work includes that, and another search could end elsewhere."]}, "run_times": ["structure search with the learned potential PET-MAD and D3 (114 atoms): 189 s on 16 vCPUs (AMD EPYC).", "r²SCAN+rVV10 relaxation of a slab in our DFT code, 7 runs (54 to 114 atoms): 76 to 1,601 s each on 16 vCPUs (AMD EPYC, Intel Xeon).", "r²SCAN+rVV10 single point of a slab in our DFT code, 7 runs (54 to 114 atoms): 15 to 175 s each on 16 vCPUs (AMD EPYC, Intel Xeon)."]}